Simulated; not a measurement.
{"formula": "Sc2HBr3", "space_group": "C2/m", "property": "magnetic ground state among collinear orders", "method": {"name": "r²SCAN+rVV10", "program": "dft", "known_error": "On oxides and halides that come out as metals without a U in our tests, it told rightly whether a magnet has a net moment or is an antiferromagnet in 25 of 44, and gave moments to 32 of 38 that have no magnetic order. Its competing phases and elements may have used any of our builds. Put on one zero, their energies agreed within 0.13 meV per atom in nine of ten, but about one magnetic run in fifty ended in another state."}, "notes": ["The moments are spins alone, and a site's is that within a sphere whose radius is about 0.4 of its atom's shortest bond.", "A label such as Sc1 counts that element's sites, in the structure's order.", "The polarisation is averaged over about 0.1 eV.", "Without a U, r²SCAN+rVV10 can turn an insulating oxide or halide with moments into a metal.", "r²SCAN+rVV10 can give a metal moments that are too large, or that the real one lacks, and can choose the wrong order."], "caution": "Some of these results are doubtful; see the notes after them.", "values": {"magnetic_order": "ferromagnetic", "kind_of_order_is_decided_in_this_method": false, "net_moment_μB_per_formula_unit": 1.0, "magnetisation_T": 0.083, "site_moments_μB": {"Sc1": 0.22, "Sc2": 0.27}, "spin_polarisation_at_fermi_level_percent": 99, "whole_band_gap_of_the_insulating_spin_eV": 1.18, "list_of_orders": [{"order": "parallel spins", "energy_meV_per_magnetic_atom": 0}, {"order": "spins opposed in none of the Sc2–Sc2 pairs at 3.61 Å, none at 5.79 Å, all of the Sc1–Sc1 pairs at 6.14 Å and all at 6.27 Å", "energy_meV_per_magnetic_atom": 0.0}, {"order": "spins opposed in none of the Sc2–Sc2 pairs at 3.61 Å, all at 5.79 Å, all of the Sc1–Sc1 pairs at 6.14 Å and none at 6.27 Å", "energy_meV_per_magnetic_atom": 0.2}]}, "structure": {"cell": {"a": 16.661, "b": 3.604, "c": 9.919, "beta": 109.35}, "sites": [["Sc", "4i", 0.0816, 0, 0.2641], ["Sc", "4i", 0.4203, 0, 0.0301], ["H", "4i", 0.4532, 0, 0.8492], ["Br", "4i", 0.0823, 0, 0.7607], ["Br", "4i", 0.1987, 0, 0.134], ["Br", "4i", 0.3598, 0, 0.5327]], "relaxed_in": "r²SCAN+rVV10", "starting_structure": "a calculated one from the Alexandria database"}, "ground_state": {"method": "r²SCAN+rVV10", "program": "dft", "energy_above_hull_meV_per_atom": 64}, "notes_on_the_results": {"notes": ["By their coarse meshes of k-points, the list's energies can be several meV off.", "The magnetic order is undecided, since the lowest states are too close to rank with confidence. One of them has opposed spins and no net moment, and the values are for another.", "No state is clearly lower than this one, of those found from 26 collinear starts. The list's distances and energies, per Sc, are from rougher runs with fewer k-points, on the structure relaxed from parallel spins. With the two compared states relaxed and with the full k-points, the best other state lies 0.2 meV per Sc lower. That is so slight that parallel spins are shown by convention. The list leaves out further states, from +0.8 up.", "It is a half-metal, with its gap in the minority spin."]}}